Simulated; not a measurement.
{"formula": "TaVPd", "space_group": "P4/nmm", "property": "magnetic ground state among collinear orders", "method": {"name": "r²SCAN", "program": "dft", "known_error": "On metals of V to Ni other than oxides and halides in our tests, it told rightly whether a magnet has a net moment or is an antiferromagnet in 82 of 96, made strong magnets' net moments 14% too large on average, and gave moments to 13 of 22 that have no magnetic order. Its competing phases and elements may have used any of our builds. Put on one zero, their energies agreed within 0.13 meV per atom in nine of ten, but about one magnetic run in fifty ended in another state."}, "notes": ["The values leave out spin–orbit coupling."], "structure": {"origin_choice": 2, "cell": {"a": 3.152, "c": 9.312}, "sites": [["Ta", "2c", 0.25, 0.25, 0.2463], ["V", "2c", 0.25, 0.25, 0.9256], ["Pd", "2c", 0.25, 0.25, 0.5936]], "relaxed_in": "r²SCAN", "starting_structure": "a calculated one from the Alexandria database"}, "values": {"magnetic_order": "none", "kind_of_order_is_decided_in_this_method": true, "net_moment_μB_per_formula_unit": 0.0}, "ground_state": {"method": "r²SCAN", "program": "dft", "energy_above_hull_meV_per_atom": 49}, "notes_on_the_results": {"notes": ["No lower state came from starting with parallel or opposed spins."]}}